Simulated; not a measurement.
{"step": "HCOOH* → COOH* + H*", "covered_by": "cymene*, 1 in the cell, or 0.6 a nm²", "abbreviations": {"cymene": "p-cymene, C10H14"}, "face": "Ru(10-15)", "about": "Part of a network of reactions for the thermal atomic layer deposition of Ru on itself. The slab was cut from the crystal at rev-vdW-DF2's lattice (a = 2.711, c = 4.276 Å), and is 7.2 Å thick, with its lowest 50% of atoms held. It has narrow (0001) terraces, between steps of both close-packed sorts. In rev-vdW-DF2's tests of this slab with Cl, CO and an adatom, a finer k-mesh than the energies' moved an energy of adsorption by up to 0.01 eV (0.6%), a wider cell (where the site was the same) by 0.01 eV (0.6%), and more held layers by 0.13 eV (7.0%), where the percentages are of those energies' mean size.", "method": "Plane-wave PAW DFT in our DFT code. rev-vdW-DF2 made the structures and vibrations, from starts that learned potentials proposed, and r²SCAN+rVV10, optB88-vdW and RPBE are single points on those structures. optB88-vdW is close kin to rev-vdW-DF2, so their agreement shows little. RPBE has no dispersion, so it binds large fragments too weakly, to the slab and to each other. A star marks what is adsorbed. Energies are electronic, with no zero-point energy unless they say so. PET-MAD ran with D3 dispersion. The slab is Ru100, with its lowest 50 atoms held, in a cell of 1.69 nm² by 25 Å, with a dipole correction. Its k-mesh is 2×2 shifted for structures and 2×2 shifted for energies, which are extrapolated from a Gaussian smearing of 0.2 eV. Each energy had a search for lower electronic states. rev-vdW-DF2's also tested for a magnet, and the other methods have spin only where it found one. In a bond or a structure the slab's atoms are marked (s) and the layer's (l), and z is from the slab's highest atom under the layer alone. Atoms count as bonded within 1.22 times the sum of their covalent radii plus 0.1 Å, and hollows of different stacking aren't told apart. Wavenumbers are with the slab held still, so by the reduced mass the stretch of a bond to one of its atoms is too low, by up to about half where that atom is much the lighter. The layer is held still too, so the stretch of a heavy atom's bond to one of its light atoms can be several times too low. The layer's copies are spectators, and whatever the equation names is added to them. Every structure has that same count, which stay whole on the slab but are arranged anew, and its energy is taken against the layer alone, as its own search arranged it, which needn't be the lowest way. What is added can squeeze the spectators into the rest of a small cell, which can cost more than on a wide face at this coverage. Only a metal atom that is added, bare or in a complex, may bond to spectators, and not if one of its ligands is their like. Any other bond to one counts as another species, and so as another step. Whether such a layer would form, or last at a process's temperature, isn't tested here. Each reactant and product is at its lowest found, in a cell of its own with the whole layer.", "the_layer_alone_in_rev-vdW-DF2": {"copies_by_their_bonds": {"C to 1 Ru (×5); H to 1 Ru": 1}}, "search": "The learned potential PET-MAD began 18 scans and 40 guesses with the bonds half made, tried tops in 80 further arrangements of the spectators, and refined the lowest. Another search began from a low pose of HCOOH* that DFT had relaxed, and DFT also tried pulling that apart. DFT tried only the lowest few paths, and a lower one may exist. Moves between sites, of the spectators too, are taken to be faster than the step.", "known_errors": ["Against 15 barriers of small molecules on Ru, Rh, Ir and NiAl, derived from measurements (three are those of functionals that match molecular beams, one of them RPBE), the mean absolute error was 0.41 eV (46% of the mean size) in rev-vdW-DF2, 0.50 (55%) in r²SCAN+rVV10, 0.35 (39%) in optB88-vdW and 0.16 (18%) in RPBE. On average rev-vdW-DF2 put the 7 from the gas 0.56 eV (77%) too low, the 5 splittings on the surface 0.29 eV (31%) too low and the 3 recombinations 0.28 eV (22%) too high. In rev-vdW-DF2, 29 differences between them of over 0.2 eV (0.87 on average) were 58% off, and 86% had the right sign. So rev-vdW-DF2 missed our pass mark (0.2 eV and 25%, with differences under 50% off and 85% right in sign). RPBE met it. Trends between faces are barely tested. No measured case had a halogen, a precursor or a large ligand, or was on Mo or a silicide.", "That check is of clean faces. Among spectators only two values were checked, water's binding among O on Ru and CO's barrier to burning among O on Rh (with 0.44 of a layer, against the measured 0.5), and the mean absolute error was 0.18 eV (20% of the mean size) in rev-vdW-DF2, 0.33 (37%) in r²SCAN+rVV10, 0.18 (21%) in optB88-vdW and 0.27 (30%) in RPBE. These are too few for a pass.", "A lower arrangement may exist. A fragment that is no step's reactant has seldom had such a start.", "Of 161 random states and tops on covered faces, a search twice as long from another seed found one lower by over 0.1 eV for 29 (18%), by 1.12 eV at most, and only a higher one for 25. It found one for 1 of the 2 that had none.", "In 14 random cases with no spin in the narrower cells, VASP's r²SCAN+rVV10 gave the saddles' heights over their two ends within 0.008 eV of this program's on average (1.0% of their mean size), and 0.04 eV at worst."], "outcome": "The top is a saddle that was converged on DFT's forces, with a negative curvature along its mode. DFT relaxations from its two sides gave the structures before and after it. Those could stop at 0.05 eV/Å, so either may be a shelf and no true minimum.", "top_above_the_reactants_eV": {"covered": {"rev-vdW-DF2": 0.39, "r²SCAN+rVV10": 0.45, "optB88-vdW": 0.4, "RPBE": 0.28, "range": "0.17 eV, 45% of their mean size (0.06 eV without RPBE)"}}, "top_above_the_free_molecule_eV": {"covered": {"rev-vdW-DF2": -0.97, "r²SCAN+rVV10": -1.21, "optB88-vdW": -0.96, "RPBE": -0.14, "range": "1.07 eV, 130% of their mean size (0.25 eV without RPBE)", "signs": "agree"}, "clean": {"rev-vdW-DF2": -1.11, "r²SCAN+rVV10": -1.36, "optB88-vdW": -1.1, "RPBE": -0.37}}, "top_above_the_products_eV": {"covered": {"rev-vdW-DF2": 0.99, "r²SCAN+rVV10": 1.08, "optB88-vdW": 0.98, "RPBE": 0.92, "range": "0.16 eV, 16% of their mean size (0.10 eV without RPBE)"}, "clean": {"rev-vdW-DF2": 0.73, "r²SCAN+rVV10": 0.79, "optB88-vdW": 0.72, "RPBE": 0.81}}, "reaction_energy_eV": {"covered": {"rev-vdW-DF2": -0.6, "r²SCAN+rVV10": -0.63, "optB88-vdW": -0.57, "RPBE": -0.64, "range": "0.07 eV, 11% of their mean size (0.06 eV without RPBE)", "signs": "agree"}}, "rise_of_the_top_from_the_clean_face_eV": {"rev-vdW-DF2": 0.14, "r²SCAN+rVV10": 0.15, "optB88-vdW": 0.14, "RPBE": 0.22, "range": "0.08 eV, 49% of their mean size (0.01 eV without RPBE)", "signs": "agree"}, "rates": {"about": "By transition-state theory, at kT/h over the highest in free energy of the top and the two sides, with no tunnelling, diffusion or count of equivalent paths. Where two fragments meet, a constant is per site, and is to be multiplied by both coverages. The adsorbate's atoms vibrate harmonically on a rigid slab, with imaginary modes and those under 50 cm⁻¹ raised to that, which understates the entropy of what is loosely bound. They leave out the layer's own vibrations and the entropy of its arrangements.", "°C": [200, 300, 400], "forward": {"rev-vdW-DF2_zero_point_change_to_the_top_eV": -0.08, "rev-vdW-DF2_prefactor_over_the_top_at_300_°C_per_s": "2.0e+13", "log10_rate_constant_per_s": {"rev-vdW-DF2": [9.9, 10.5, 11.0], "r²SCAN+rVV10": [9.3, 10.0, 10.6], "optB88-vdW": [9.8, 10.4, 10.9], "RPBE": [11.1, 11.6, 11.9], "range": [1.8, 1.6, 1.3], "range_without_RPBE": [0.6, 0.5, 0.4]}}, "backward": {"rev-vdW-DF2_zero_point_change_to_the_top_eV": 0.05, "rev-vdW-DF2_prefactor_over_the_top_at_300_°C_per_s": "1.0e+13", "log10_rate_constant_per_s": {"rev-vdW-DF2": [1.9, 3.8, 5.2], "r²SCAN+rVV10": [0.9, 3.0, 4.5], "optB88-vdW": [2.1, 4.0, 5.3], "RPBE": [2.6, 4.5, 5.7], "range": [1.7, 1.5, 1.2], "range_without_RPBE": [1.2, 1.0, 0.8]}}, "from_the_gas": {"about": "Of an ideal gas that is trapped at every collision, and then either leaves or takes this step, on 15 sites a nm². It assumes a free way to where the path begins, which may be a ready hole in the layer, so the real chance may be orders of magnitude lower.", "collisions_per_site_and_s_at_10_Pa": [12000.0, 11000.0, 10000.0], "log10_chance_per_collision_if_the_way_in_is_free": {"rev-vdW-DF2": [0.0, 0.0, 0.0], "r²SCAN+rVV10": [0.0, 0.0, 0.0], "optB88-vdW": [0.0, 0.0, 0.0], "RPBE": [-2.0, -2.3, -2.4], "range": [2.0, 2.3, 2.4], "range_without_RPBE": [0.0, 0.0, 0.0]}}}, "in_rev-vdW-DF2": {"apart": {"HCOOH*": "O to 1 Ru (×2); C to 1 Ru", "H*": "H to 2 Ru", "COOH*": "O to 1 Ru; C to 2 Ru"}, "along_the_path": {"before": {"eV_against_the_top_on_the_structures_mesh": -0.39, "parting_C2–H3_Å": 1.1, "bonded": "O to 1 Ru (×2); C to 1 Ru"}, "top": {"eV_against_the_top_on_the_structures_mesh": 0.0, "parting_C2–H3_Å": 1.19, "bonded": "O to 1 Ru; C to 1 Ru; H to 1 Ru"}, "after": {"eV_against_the_top_on_the_structures_mesh": -0.81, "parting_C2–H3_Å": 2.52, "bonded": "O to 1 Ru; C to 1 Ru; H to 2 Ru"}}, "at_the_top": {"bonds_to_the_slab_Å": {"O1–Ru(s)": [2.07], "C2–Ru(s)": [2.1], "H3–Ru(s)": [2.01]}, "own_bonds_Å": {"O1–C2": 1.31, "C2–H3": 1.19, "C2–O4": 1.38, "O4–H5": 0.98}, "bader_charge_e": -0.48, "bader_charges_e": {"O1": -1.08, "C2": 1.06, "H3": 0.03, "O4": -1.05, "H5": 0.56}, "work_function_eV": {"the_layer_alone": 4.07, "with_it": 4.07}, "wavenumbers_cm-1": "267i 49 76 173 209 339 403 595 861 1038 1098 1192 1306 2135 3595", "to_the_nearest_spectators_Å": ["O1–H(l) 2.47"], "structure_Å": "O1 0.00 0.00 1.78; C2 -0.43 1.23 1.73; H3 -1.54 1.40 1.33; O4 -0.25 2.00 2.86; H5 0.45 1.58 3.39; Ru(s) 0.85 0.00 -0.11; Ru(s) -0.44 2.34 -0.06; H(l) 0.80 -2.27 2.33"}}, "notes": ["Some of the clean face's values are from a cell of another width.", "On the clean face, the saddle's mode hardly changes the reacting C–H distance, so it's mainly another motion, such as a turn, a slide or an approach to the slab."], "doubts": ["The barrier to getting through the layer from the gas has no estimate here, and may be what limits this step.", "Some of these results are doubtful; see the notes after them."], "notes_on_the_results": {"doubts": ["In rev-vdW-DF2 1 of 4 starts of HCOOH* didn't stay as they were. The lowest of those became COOH* + H*, 0.23 eV below the given state, which may be short-lived."]}, "run_times": ["a search for a fragment's layers with the learned potential PET-MAD (220 atoms): 4,286 s on 16 vCPUs (AMD EPYC).", "anneals by molecular dynamics, and relaxations with a learned potential, and not DFT (124 atoms): 98 s on one shared H100.", "relaxations with a learned potential, and not DFT (124 atoms): 2 s on one shared H100.", "rev-vdW-DF2 relaxation of a slab in our DFT code, 6 runs (124 atoms): 366 to 767 s each on 16 vCPUs (AMD EPYC, Intel Xeon).", "rev-vdW-DF2 single point on a slab in our DFT code, with a search for lower electronic states, 3 runs (124 to 129 atoms): 75 to 1,983 s each on 16 vCPUs (AMD EPYC, Intel Xeon).", "a search for a fragment's poses with the learned potential PET-MAD (105 atoms): 786 s on 16 vCPUs (AMD EPYC).", "a search for a step's saddles with the learned potential PET-MAD, 3 runs (105 to 129 atoms): 1,562 to 4,043 s each on 16 vCPUs (AMD EPYC, Intel Xeon).", "a search for a fragment's poses among spectators with the learned potential PET-MAD (129 atoms): 553 s on 16 vCPUs (AMD EPYC).", "rev-vdW-DF2 search for a saddle and its ends in our DFT code, with the learned potential PET-MAD choosing the steps, 3 runs (129 atoms): 2,136 to 4,331 s each on 16 vCPUs (AMD EPYC, Intel Xeon).", "r²SCAN+rVV10 single point on a slab in our DFT code, with a search for lower electronic states, 2 runs (124 to 129 atoms): 368 to 736 s each on 16 vCPUs (AMD EPYC, Intel Xeon).", "optB88-vdW single point on a slab in our DFT code, with a search for lower electronic states, 2 runs (124 to 129 atoms): 65 to 233 s each on 16 vCPUs (AMD EPYC, Intel Xeon).", "RPBE single point on a slab in our DFT code, with a search for lower electronic states, 2 runs (124 to 129 atoms): 84 to 129 s each on 16 vCPUs (Intel Xeon).", "rev-vdW-DF2 force constants of an adsorbate by finite differences in our DFT code (129 atoms): 2,120 s on 16 vCPUs (Intel Xeon)."]}